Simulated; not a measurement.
{"material": "Ir₂P on ZnO(10-10)", "family": "contacts to zinc oxide and gallium oxide", "design": {"semiconductor": "ZnO", "face": "(10-10)", "contact": "Ir2P"}, "name": "Ir₂P on ZnO(10-10)", "semiconductor": "ZnO", "semiconductor_face": "(10-10)", "contact": "Ir2P", "contact_structure": "relaxed from COD 1539075", "contact_space_group": "Fm-3m", "spin": "none, so any magnetic order is left out", "terminating_element": null, "segregated_element": null, "method": "Periodic cells of alternating semiconductor and contact, each with two interfaces and its own orientation of the contact, which takes the strain. The learned potential PET-MAD chose each cell's endings and arrangement. Our DFT code then relaxed all but the semiconductor's middle in r²SCAN (PAW, 480 eV). A barrier joins r²SCAN's Fermi level to the bulk's HSE06 band edges through the electrostatic potential in that middle, with spin–orbit coupling in the valence edge. It and the interface energy are means of the cell's two interfaces. The interface energy is against the bulk semiconductor and the strained contact, whose strain energy is the learned potential's, at the chemical potentials given, which are in the middle of any range that is left free, and against the pure element for any added atoms. That with no reservoir has each cell at the potentials that favour it least, of those that the two crystals allow. A relaxation has settled once its forces are under 0.12 eV/Å and the next step promises under 0.03 eV, or once they are under 0.35 eV/Å and two steps have gained under 0.03 eV.", "check_against_measurements": {"summary": "This method failed its comparison with measurements on such contacts. Against published electron barriers of 28 contacts on ZnO and β-Ga₂O₃, it was 0.57 eV off (root mean square), and 0.28 eV too low on average. The difference between two contacts was 0.75 eV off, which is worse than the 0.25 eV of predicting none, as it makes barriers vary with the metal far more than measured ones do. Compounds and interface energies are unchecked. That comparison came before the search was made to favour stoichiometric faces, and a rerun of most of its cases was still worse than predicting none. The calculated gaps of ZnO and β-Ga₂O₃ are only 2.50 and 4.19 eV, against a measured 3.35 (as quoted in Allen's thesis, University of Canterbury, 2008) and 4.88 (as quoted by Mock et al., Physical Review B 96, 245205, 2017), so hole barriers are probably too low. So these values are this method's, and aren't known to be a real contact's.", "properties": {}}, "notes": ["with one cell, the barrier is that of the arrangement found, and another search could give a different one", "every interface is clean and at 0 K; the search lets the outer 3 to 4 Å of each crystal mix, which for a reactive metal can take up most or all of the contact, as that may be only 11 Å thick", "the search is short and can miss the lowest arrangement, and the barriers have no image lowering or band bending", "the k-mesh is shifted to leave out the zone's centre, so states at a band's very edge aren't sampled; a negative barrier means that the Fermi level lies in the band, and its size is rough", "VASP supplied the band edges' small steps from the k-mesh to the true extrema, and the spin–orbit shift", "in choosing the cells, any more or less O than a stoichiometric face has was priced at whichever end of the semiconductor's range of chemical potentials favours it least"], "caution": "Some of these results are doubtful; see the notes after them.", "electron_barrier_eV": 0.2, "hole_barrier_eV": 2.3, "hse06_band_gap_eV": 2.5, "interface_energy_J_per_m2": 1.12, "interface_energy_with_no_reservoir_J_per_m2": 1.54, "values_are": "means over the cells", "cells_without_a_result": 0, "barrier_standard_error_eV": 0.27, "barrier_standard_error_is": "from the 0.27 eV by which such a contact's cells usually scatter", "chemical_potentials_against_the_elements_eV": {"Zn": -1.64, "O": -1.64, "Ir": -0.36, "P": -0.71}, "cells": [{"contact_face": "(111)", "contact_strains_percent": [6.6, -4.7], "area_angstrom2": 67.7, "formula": "Ir40O64P25Zn64", "electron_barrier_eV": 0.2, "hole_barrier_eV": 2.3, "interface_energy_J_per_m2": 1.12, "k_mesh": [4, 4, 1], "largest_force_eV_per_angstrom": 0.094, "relaxation_settled": true, "thickest_mixed_layer_angstrom": 0.0, "contact_atoms": 65, "contact_atoms_over_3.6_angstrom_from_the_semiconductors": 45, "structure_from_the_learned_potential": {"lattice_angstrom": [[-6.478, 0.0, 0.0], [-3.239, -10.451, 0.0], [-2.102, 0.532, 37.206]], "species": ["P", "P", "P", "P", "P", "Ir", "Ir", "Ir", "Ir", "Ir", "Ir", "Ir", "Ir", "Ir", "Ir", "P", "P", "P", "P", "P", "Zn", "O", "O", "Zn", "Zn", "Zn", "O", "O", "O", "O", "Zn", "O", "Zn", "O", "Zn", "Zn", "Zn", "Zn", "O", "Zn", "O", "Zn", "O", "O", "O", "O", "O", "O", "Zn", "Zn", "Zn", "Zn", "Zn", "O", "Zn", "O", "Zn", "O", "Zn", "O", "Zn", "O", "Zn", "O", "Zn", "O", "Zn", "O", "Zn", "O", "Zn", "O", "Zn", "O", "Zn", "O", "Zn", "O", "Zn", "O", "Zn", "O", "Zn", "O", "Zn", "O", "Zn", "O", "Zn", "O", "Zn", "O", "Zn", "O", "Zn", "O", "Zn", "O", "Zn", "O", "Zn", "O", "Zn", "O", "Zn", "O", "Zn", "O", "Zn", "O", "Zn", "O", "Zn", "O", "Zn", "O", "Zn", "Zn", "Zn", "Zn", "O", "O", "O", "O", "O", "O", "Zn", "O", "Zn", "O", "Zn", "Zn", "Zn", "Zn", "O", "Zn", "O", "Zn", "O", "O", "O", "O", "Zn", "Zn", "Zn", "O", "O", "Zn", "P", "P", "P", "P", "P", "Ir", "Ir", "Ir", "Ir", "Ir", "Ir", "Ir", "Ir", "Ir", "Ir", "P", "P", "P", "P", "P", "Ir", "Ir", "Ir", "Ir", "Ir", "Ir", "Ir", "Ir", "Ir", "Ir", "P", "P", "P", "P", "P", "Ir", "Ir", "Ir", "Ir", "Ir", "Ir", "Ir", "Ir", "Ir", "Ir"], "cartesian_positions_angstrom": [[-5.76, -5.685, -15.444], [-2.538, -3.473, -15.438], [-2.575, -7.716, -15.413], [-5.741, -9.799, -15.399], [-5.807, -1.44, -15.399], [-7.921, -5.605, -14.727], [-4.713, -3.548, -14.709], [-7.89, -9.813, -14.638], [-1.487, -1.422, -14.629], [-4.732, -7.731, -14.633], [-2.444, -3.556, -13.045], [-2.497, -7.694, -13.014], [-5.744, -1.412, -12.991], [-5.596, -5.634, -12.965], [-5.484, -9.804, -12.819], [-7.858, -5.682, -12.485], [-4.681, -3.426, -12.451], [-7.764, -9.656, -12.392], [-1.446, -1.641, -12.156], [-4.695, -7.661, -12.114], [-4.939, -5.13, -10.454], [-1.54, -1.856, -10.428], [-4.781, -7.362, -10.408], [-4.913, -10.181, -10.337], [-4.897, -0.041, -10.199], [-1.682, -5.246, -10.15], [-4.829, -1.938, -10.084], [-8.076, -7.149, -10.018], [-3.347, -4.599, -9.386], [-6.498, -4.572, -9.356], [-3.212, -2.612, -9.374], [-3.291, -9.834, -9.324], [-6.433, -2.607, -9.33], [-6.501, -9.817, -9.271], [-6.494, -7.859, -9.295], [-3.159, -7.882, -9.266], [-3.275, -5.229, -7.478], [-6.476, -5.226, -7.469], [-3.196, -2.009, -7.495], [-6.497, -0.02, -7.44], [-6.497, -1.994, -7.468], [-3.238, -0.031, -7.422], [-6.437, -7.2, -7.448], [-3.26, -7.205, -7.436], [-1.638, -4.62, -6.567], [-8.108, -9.819, -6.546], [-4.871, -4.578, -6.546], [-4.864, -9.83, -6.517], [-4.845, -2.6, -6.559], [-8.084, -7.83, -6.54], [-1.613, -2.641, -6.514], [-4.854, -7.854, -6.49], [-1.621, -5.222, -4.669], [-8.095, -7.202, -4.676], [-4.859, -5.209, -4.667], [-4.857, -7.188, -4.651], [-8.098, -10.444, -4.662], [-4.856, -1.974, -4.689], [-4.858, -10.455, -4.645], [-1.619, -1.982, -4.669], [-3.239, -7.831, -3.74], [-3.239, -9.811, -3.74], [-6.478, -7.831, -3.74], [-6.478, -9.811, -3.74], [-6.478, -2.605, -3.74], [-6.478, -4.585, -3.74], [-3.239, -2.605, -3.74], [-3.239, -4.585, -3.74], [-6.478, -5.218, -1.87], [-6.478, -7.198, -1.87], [-3.239, -5.218, -1.87], [-3.239, -7.198, -1.87], [-6.478, -10.444, -1.87], [-3.239, -1.973, -1.87], [-3.239, -10.444, -1.87], [-6.478, -1.973, -1.87], [-8.097, -7.831, -0.935], [-8.097, -9.811, -0.935], [-4.858, -7.831, -0.935], [-4.858, -9.811, -0.935], [-4.858, -2.605, -0.935], [-4.858, -4.585, -0.935], [-1.619, -2.605, -0.935], [-1.619, -4.585, -0.935], [-4.858, -5.218, 0.935], [-4.858, -7.198, 0.935], [-1.619, -5.218, 0.935], [-8.097, -7.198, 0.935], [-4.858, -10.444, 0.935], [-1.619, -1.973, 0.935], [-8.097, -10.444, 0.935], [-4.858, -1.973, 0.935], [-6.478, -7.831, 1.87], [-6.478, -9.811, 1.87], [-3.239, -7.831, 1.87], [-3.239, -9.811, 1.87], [-3.239, -2.605, 1.87], [-3.239, -4.585, 1.87], [-6.478, -2.605, 1.87], [-6.478, -4.585, 1.87], [-3.239, -5.218, 3.74], [-3.239, -7.198, 3.74], [-6.478, -5.218, 3.74], [-6.478, -7.198, 3.74], [-3.239, -10.444, 3.74], [-6.478, -1.973, 3.74], [-6.478, -10.444, 3.74], [-3.239, -1.973, 3.74], [-4.857, -7.829, 4.664], [-4.861, -9.811, 4.688], [-8.098, -7.84, 4.648], [-8.098, -9.818, 4.667], [-1.619, -2.595, 4.668], [-1.62, -4.574, 4.65], [-4.857, -2.608, 4.67], [-4.86, -4.588, 4.675], [-8.104, -5.238, 6.491], [-4.868, -0.024, 6.513], [-4.874, -5.213, 6.539], [-1.635, 0.017, 6.559], [-8.093, -7.213, 6.519], [-1.607, -1.961, 6.547], [-4.848, -7.202, 6.546], [-4.84, -2.002, 6.567], [-3.22, -4.587, 7.435], [-6.52, -4.582, 7.446], [-6.479, -7.864, 7.425], [-3.221, -9.825, 7.467], [-3.221, -7.85, 7.444], [-6.523, -9.842, 7.491], [-6.479, -2.608, 7.471], [-3.203, -2.611, 7.479], [-3.326, -5.26, 9.267], [-6.465, -5.24, 9.294], [-6.453, -7.198, 9.273], [-0.048, 0.014, 9.33], [-3.191, -7.213, 9.328], [-3.27, 0.006, 9.369], [-6.457, -1.95, 9.354], [-3.132, -1.98, 9.385], [-4.886, -4.526, 10.018], [-4.894, -9.773, 10.08], [-4.796, -2.622, 10.155], [-4.82, -7.877, 10.211], [-8.042, -7.56, 10.335], [-1.701, -4.74, 10.406], [-8.178, -9.691, 10.43], [-1.539, -2.504, 10.452], [-1.794, -5.036, 12.106], [-8.268, -9.476, 12.151], [-5.207, -7.04, 12.397], [-1.796, -0.787, 12.456], [-5.11, -3.06, 12.484], [-7.487, -7.184, 12.814], [-7.372, -3.005, 12.957], [-3.963, -9.23, 12.995], [-3.992, -5.072, 13.003], [-4.031, -0.935, 13.04], [-1.759, -5.106, 14.625], [-8.222, -9.249, 14.637], [-5.07, -7.19, 14.642], [-1.769, -0.924, 14.714], [-5.046, -2.983, 14.724], [-3.904, -9.27, 15.405], [-7.217, -7.171, 15.401], [-3.915, -5.097, 15.409], [-3.946, -0.849, 15.436], [-7.206, -3.061, 15.44], [-6.044, -9.267, 16.24], [-2.866, -7.179, 16.205], [-6.058, -5.105, 16.234], [-2.848, -3.016, 16.243], [-6.066, -0.886, 16.257], [-7.016, -3.0, 17.8], [-3.761, -0.912, 17.806], [-3.747, -9.252, 17.813], [-7.038, -7.186, 17.785], [-3.77, -5.102, 17.807], [-5.92, -5.102, 18.59], [-2.678, -2.993, 18.604], [-5.901, -0.892, 18.616], [-5.896, -9.271, 18.601], [-2.689, -7.182, 18.605], [-1.569, -0.893, 19.403], [-8.024, -9.279, 19.427], [-4.838, -7.19, 19.397], [-1.577, -5.09, 19.404], [-4.824, -2.999, 19.398], [-5.743, -5.102, 20.959], [-2.516, -2.975, 20.955], [-5.765, -0.908, 20.982], [-5.716, -9.271, 21.004], [-2.537, -7.196, 20.964]]}, "structure_relaxed_in_r2scan": {"lattice_angstrom": [[-6.478, 0.0, 0.0], [-3.239, -10.451, 0.0], [-2.13, 0.543, 37.19]], "species": ["P", "P", "P", "P", "P", "Ir", "Ir", "Ir", "Ir", "Ir", "Ir", "Ir", "Ir", "Ir", "Ir", "P", "P", "P", "P", "P", "Zn", "O", "O", "Zn", "Zn", "Zn", "O", "O", "O", "O", "Zn", "O", "Zn", "O", "Zn", "Zn", "Zn", "Zn", "O", "Zn", "O", "Zn", "O", "O", "O", "O", "O", "O", "Zn", "Zn", "Zn", "Zn", "Zn", "O", "Zn", "O", "Zn", "O", "Zn", "O", "Zn", "O", "Zn", "O", "Zn", "O", "Zn", "O", "Zn", "O", "Zn", "O", "Zn", "O", "Zn", "O", "Zn", "O", "Zn", "O", "Zn", "O", "Zn", "O", "Zn", "O", "Zn", "O", "Zn", "O", "Zn", "O", "Zn", "O", "Zn", "O", "Zn", "O", "Zn", "O", "Zn", "O", "Zn", "O", "Zn", "O", "Zn", "O", "Zn", "O", "Zn", "O", "Zn", "O", "Zn", "O", "Zn", "Zn", "Zn", "Zn", "O", "O", "O", "O", "O", "O", "Zn", "O", "Zn", "O", "Zn", "Zn", "Zn", "Zn", "O", "Zn", "O", "Zn", "O", "O", "O", "O", "Zn", "Zn", "Zn", "O", "O", "Zn", "P", "P", "P", "P", "P", "Ir", "Ir", "Ir", "Ir", "Ir", "Ir", "Ir", "Ir", "Ir", "Ir", "P", "P", "P", "P", "P", "Ir", "Ir", "Ir", "Ir", "Ir", "Ir", "Ir", "Ir", "Ir", "Ir", "P", "P", "P", "P", "P", "Ir", "Ir", "Ir", "Ir", "Ir", "Ir", "Ir", "Ir", "Ir", "Ir"], "cartesian_positions_angstrom": [[-5.73, -5.707, -15.436], [-2.527, -3.493, -15.417], [-2.579, -7.739, -15.412], [-5.744, -9.826, -15.416], [-5.813, -1.434, -15.375], [-7.871, -5.579, -14.74], [-4.696, -3.596, -14.719], [-7.856, -9.834, -14.614], [-1.497, -1.401, -14.606], [-4.746, -7.763, -14.648], [-2.417, -3.592, -12.989], [-2.514, -7.684, -13.024], [-5.762, -1.454, -12.96], [-5.563, -5.656, -12.948], [-5.464, -9.804, -12.773], [-7.816, -5.718, -12.493], [-4.663, -3.447, -12.461], [-7.716, -9.566, -12.386], [-1.453, -1.648, -12.13], [-4.673, -7.657, -12.098], [-4.963, -5.156, -10.438], [-1.558, -1.825, -10.426], [-4.782, -7.343, -10.405], [-4.924, -10.152, -10.31], [-4.906, -0.029, -10.235], [-1.706, -5.163, -10.178], [-4.837, -1.918, -10.109], [-8.064, -7.048, -9.965], [-3.374, -4.573, -9.385], [-6.507, -4.544, -9.359], [-3.228, -2.587, -9.388], [-3.282, -9.803, -9.328], [-6.436, -2.579, -9.346], [-6.529, -9.79, -9.272], [-6.498, -7.83, -9.304], [-3.141, -7.846, -9.291], [-3.28, -5.224, -7.488], [-6.483, -5.218, -7.482], [-3.198, -1.996, -7.5], [-6.495, -0.003, -7.452], [-6.502, -1.977, -7.473], [-3.245, -0.018, -7.432], [-6.43, -7.189, -7.439], [-3.266, -7.196, -7.436], [-1.644, -4.609, -6.566], [-8.111, -9.807, -6.54], [-4.877, -4.57, -6.547], [-4.866, -9.826, -6.519], [-4.849, -2.592, -6.569], [-8.086, -7.816, -6.55], [-1.616, -2.632, -6.522], [-4.852, -7.851, -6.492], [-1.621, -5.222, -4.676], [-8.095, -7.201, -4.676], [-4.859, -5.208, -4.675], [-4.857, -7.186, -4.646], [-8.099, -10.442, -4.668], [-4.856, -1.974, -4.691], [-4.858, -10.455, -4.652], [-1.619, -1.981, -4.668], [-3.239, -7.831, -3.74], [-3.239, -9.811, -3.74], [-6.478, -7.831, -3.74], [-6.478, -9.811, -3.74], [-6.478, -2.605, -3.74], [-6.478, -4.585, -3.74], [-3.239, -2.605, -3.74], [-3.239, -4.585, -3.74], [-6.478, -5.218, -1.87], [-6.478, -7.198, -1.87], [-3.239, -5.218, -1.87], [-3.239, -7.198, -1.87], [-6.478, -10.444, -1.87], [-3.239, -1.973, -1.87], [-3.239, -10.444, -1.87], [-6.478, -1.973, -1.87], [-8.097, -7.831, -0.935], [-8.097, -9.811, -0.935], [-4.858, -7.831, -0.935], [-4.858, -9.811, -0.935], [-4.858, -2.605, -0.935], [-4.858, -4.585, -0.935], [-1.619, -2.605, -0.935], [-1.619, -4.585, -0.935], [-4.858, -5.218, 0.935], [-4.858, -7.198, 0.935], [-1.619, -5.218, 0.935], [-8.097, -7.198, 0.935], [-4.858, -10.444, 0.935], [-1.619, -1.973, 0.935], [-8.097, -10.444, 0.935], [-4.858, -1.973, 0.935], [-6.478, -7.831, 1.87], [-6.478, -9.811, 1.87], [-3.239, -7.831, 1.87], [-3.239, -9.811, 1.87], [-3.239, -2.605, 1.87], [-3.239, -4.585, 1.87], [-6.478, -2.605, 1.87], [-6.478, -4.585, 1.87], [-3.239, -5.218, 3.74], [-3.239, -7.198, 3.74], [-6.478, -5.218, 3.74], [-6.478, -7.198, 3.74], [-3.239, -10.444, 3.74], [-6.478, -1.973, 3.74], [-6.478, -10.444, 3.74], [-3.239, -1.973, 3.74], [-4.856, -7.83, 4.668], [-4.86, -9.813, 4.69], [-8.097, -7.841, 4.652], [-8.097, -9.819, 4.665], [-1.619, -2.594, 4.675], [-1.62, -4.573, 4.647], [-4.857, -2.609, 4.675], [-4.86, -4.588, 4.677], [-8.103, -5.235, 6.494], [-4.864, -0.019, 6.518], [-4.87, -5.203, 6.551], [-1.63, 0.023, 6.57], [-8.09, -7.209, 6.518], [-1.602, -1.956, 6.547], [-4.844, -7.194, 6.54], [-4.835, -1.996, 6.564], [-3.213, -4.583, 7.439], [-6.524, -4.575, 7.443], [-6.473, -7.854, 7.43], [-3.214, -9.814, 7.471], [-3.22, -7.84, 7.45], [-6.522, -9.832, 7.493], [-6.472, -2.603, 7.482], [-3.199, -2.609, 7.486], [-3.336, -5.232, 9.293], [-6.456, -5.212, 9.309], [-6.428, -7.172, 9.27], [-0.039, 0.035, 9.346], [-3.193, -7.189, 9.327], [-3.259, 0.027, 9.38], [-6.446, -1.931, 9.358], [-3.109, -1.958, 9.382], [-4.888, -4.436, 9.978], [-4.886, -9.762, 10.09], [-4.772, -2.548, 10.183], [-4.811, -7.875, 10.216], [-8.03, -7.535, 10.313], [-1.696, -4.725, 10.406], [-8.157, -9.662, 10.429], [-1.52, -2.531, 10.435], [-1.803, -5.025, 12.1], [-8.256, -9.474, 12.135], [-5.238, -7.011, 12.393], [-1.803, -0.8, 12.468], [-5.143, -3.12, 12.491], [-7.501, -7.171, 12.777], [-7.395, -3.002, 12.938], [-3.941, -9.254, 12.98], [-3.972, -5.087, 13.008], [-4.047, -0.956, 12.994], [-1.736, -5.139, 14.628], [-8.208, -9.234, 14.63], [-5.102, -7.222, 14.625], [-1.782, -0.973, 14.734], [-5.076, -2.957, 14.73], [-3.896, -9.255, 15.39], [-7.213, -7.19, 15.421], [-3.899, -5.111, 15.403], [-3.954, -0.863, 15.413], [-7.216, -3.082, 15.438], [-6.025, -9.289, 16.24], [-2.874, -7.172, 16.175], [-6.028, -5.104, 16.23], [-2.854, -3.068, 16.229], [-6.058, -0.843, 16.252], [-7.026, -2.989, 17.782], [-3.766, -0.944, 17.783], [-3.744, -9.236, 17.809], [-7.076, -7.187, 17.779], [-3.78, -5.126, 17.822], [-5.93, -5.101, 18.588], [-2.686, -2.999, 18.598], [-5.9, -0.9, 18.613], [-5.889, -9.283, 18.598], [-2.722, -7.182, 18.586], [-1.568, -0.865, 19.38], [-8.013, -9.3, 19.419], [-4.868, -7.208, 19.377], [-1.581, -5.063, 19.416], [-4.833, -3.009, 19.397], [-5.753, -5.139, 20.954], [-2.545, -2.915, 20.951], [-5.81, -0.934, 20.986], [-5.731, -9.273, 21.016], [-2.585, -7.2, 20.936]]}}], "notes_on_the_results": {"notes": ["at electron barriers under 0.37 eV the Fermi level is inside r²SCAN's own conduction band, whose electrons may hold the barrier up", "the search could add or remove atoms at the chemical potentials given, as if from a reservoir, and the interface energy includes what that gained; had the two crystals been their only source, with pure elements left over, the same cells would give 1.54 J/m², or less if those elements reacted in turn"]}, "run_times": ["structure search with the learned potential PET-MAD (193 atoms): 1,136 s on 16 vCPUs (AMD EPYC).", "r²SCAN relaxation in our DFT code (193 atoms): 203 s on 16 vCPUs (Intel Xeon).", "r²SCAN single point in our DFT code (193 atoms): 2,212 s on 16 vCPUs (Intel Xeon)."]}